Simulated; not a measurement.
{"material": "amorphous SiO₂/largely crystalline HfO₂ with an oxide layer of 75% Ba and 25% Eu", "family": "dipole layers between amorphous silica and largely crystalline hafnia", "design": {"dopant": "Eu", "codopant": "Ba", "share": 75}, "added_cations_1e14_per_cm2": {"Ba": 5.44, "Eu": 1.81}, "method": "Learned potentials made this structure. NEP89 quenched the two films, and PET-MAD relaxed them, and then, with every mass set to 25 u, melted the middle of the stack at 5000 K, held it at 3200 K for 4.5 ps, cooled it to 1400 K in 9 ps and then to 100 K, and relaxed it. r²SCAN in VASP at 420 eV (PAW, Γ point, dipole correction) then relaxed it for up to 12 steps, towards 0.12 eV/Å. Atoms tagged 0 stayed where the potentials put them, and those tagged 2 moved as one body. A threshold shift is the vacuum step of a blank, which is the same stack with a layer of HfO₂, less this stack's. The learned potential is poor for open 4f shells, so it melted Y in place of Eu, and only the DFT relaxation tells the two apart. There Eu is trivalent, with its 4f electrons held in the core, so their levels are left out of the gap. Our DFT code has no PAW file of Eu, Gd or Yb with 4f in the core, so VASP calculated these cells. The undoped ones are our DFT code's.", "check_against_measurements": "This method missed its check: for six elements, differences between mean shifts were 0.32 V off, where 0.25 was allowed and predicting no change gives 0.44. That supports a large change's direction, and not its size. The other quantities are unchecked. No measured shift was compared for Ba. No measured shift was compared for Eu.", "limits": "There is no silicon channel, gate metal or fixed charge, and the layer was put at the interface by hand. The potentials have no explicit long-range electrostatics. PET-MAD's energies favour large dipoles more than r²SCAN's do, so it probably exaggerates differences between layers. The slab's free faces can set its gap. The melt's height is fixed by an assumed volume for each oxide, which the added thickness mostly repeats.", "note": "This is one small glass. Its step scatters from glass to glass by 0.6 to 1.2 V, depending on the layer, so only the mean of many is a prediction. A state's shares are of its weight inside VASP's PAW spheres, and another division would give other shares.", "zero_of_the_shifts": "The blank only adds HfO₂ to HfO₂, which should shift nothing, yet its vacuum step lies 0.26 ± 0.05 V from that of the stack with no layer, for an unknown cause. So the zero of these shifts is unsure by about that much, and those from the blank were mostly more negative than the measured ones.", "threshold_shift_of_all_cells_V": {"mean": -1.198, "standard_error": 0.086, "cells": 127, "mean_from_the_stack_with_no_layer": -0.934}, "r2SCAN": {"vacuum_step_hafnia_less_silica_eV": -1.272, "slab_gap_eV": 4.042, "highest_filled_state_shares": {"O": 0.93, "Si": 0.0, "Hf": 0.02, "Ba": 0.04, "Eu": 0.01}, "lowest_empty_state_shares": {"O": 0.13, "Si": 0.0, "Hf": 0.85, "Ba": 0.01, "Eu": 0.01}, "threshold_shift_V": -0.094, "largest_force_left_eV_per_angstrom": 0.233, "dopants": {"Ba": {"effective_coordination_number": 5.89, "oxygen_bond_angstrom": 2.738, "share_of_its_oxygens_on_Si": 0.5, "share_of_its_oxygens_on_Hf": 0.63}, "Eu": {"effective_coordination_number": 5.12, "oxygen_bond_angstrom": 2.262, "share_of_its_oxygens_on_Si": 0.64, "share_of_its_oxygens_on_Hf": 0.45}}, "Si_O_Si_bridges": 41, "oxygens_on_one_Si": 14, "O_O_bonds": 0}, "structure_from_the_learned_potentials": {"cell_angstrom": [10.5, 10.5, 30.0], "elements": "O O O O O Si Si O Si Si Si Si O O O O O O Si O O O Si O Si Si O Si Si O O O O O O Si O O O O Si O O O O Si Si Si O O O Si Si Si O O O O O O O Si O O O Si O O Si Si O O Hf O O O Hf Hf O O O O Hf O O Hf O O Hf O Hf O O O Hf O O O O O Hf Hf O O O O O O O Hf O O O O O O O Hf Hf Hf Hf O O O O O Hf O O Hf Hf O O Hf Hf O O Hf Hf O Hf Hf O O O Ba O Ba O O Eu O O Ba Ba O O Eu Ba O Ba", "tags": "00011101110100101100001110110011101000110001010010101100001001111000111112211211212111211122221112222112222221121112112221112222221211211211122111111111111111111", "positions_angstrom": [[0.65, 7.372, 8.8], [7.923, 1.244, 9.029], [8.606, 9.774, 6.016], [5.072, 0.358, 12.865], [3.165, 9.703, 10.443], [8.289, 6.278, 9.94], [7.054, 9.508, 6.459], [9.441, 5.214, 9.962], [8.434, 2.737, 9.326], [4.729, 3.837, 15.516], [3.577, 5.791, 7.391], [3.967, 10.047, 13.745], [9.646, 9.429, 8.324], [1.666, 3.479, 5.464], [8.957, 7.759, 10.318], [0.365, 2.667, 7.562], [1.073, 2.821, 13.269], [1.688, 5.309, 11.265], [6.63, 6.561, 7.194], [2.725, 1.775, 7.086], [2.504, 6.864, 6.792], [7.392, 6.573, 8.639], [2.22, 1.778, 12.865], [1.578, 0.951, 11.621], [9.15, 1.169, 17.493], [6.426, 0.661, 8.766], [5.73, 0.577, 10.227], [7.384, 4.296, 11.697], [10.016, 9.482, 6.756], [9.395, 3.806, 5.692], [9.858, 2.485, 9.99], [7.283, 5.89, 11.232], [5.52, 8.79, 11.382], [0.58, 0.2, 6.573], [10.112, 0.493, 18.639], [1.262, 1.297, 7.576], [8.175, 3.65, 8.004], [7.003, 2.709, 5.765], [7.355, 3.347, 10.406], [4.208, 4.783, 11.224], [0.353, 3.848, 6.416], [1.536, 0.612, 9.004], [5.041, 6.431, 7.483], [4.563, 9.459, 15.121], [3.737, 4.37, 6.645], [3.894, 8.558, 11.323], [5.783, 1.675, 6.074], [3.136, 2.977, 6.08], [8.726, 4.094, 12.595], [4.432, 2.27, 5.347], [3.39, 8.772, 12.874], [7.929, 3.869, 6.418], [3.022, 5.643, 10.465], [1.706, 10.402, 10.417], [6.676, 9.743, 8.032], [6.801, 7.912, 6.289], [5.627, 1.62, 7.709], [6.175, 0.134, 5.633], [3.527, 7.163, 10.696], [0.434, 5.36, 7.032], [0.163, 8.031, 6.339], [10.186, 8.469, 9.506], [0.524, 9.296, 10.614], [6.108, 3.736, 12.566], [3.57, 2.512, 12.3], [0.928, 6.899, 7.245], [2.892, 5.455, 8.823], [7.207, 5.324, 6.307], [6.062, 10.346, 11.643], [4.474, 3.838, 12.507], [4.09, 4.298, 14.046], [6.22, 3.191, 15.448], [1.397, 0.617, 20.095], [1.534, 0.185, 22.64], [10.278, 8.29, 24.65], [6.747, 6.888, 21.02], [8.836, 7.246, 16.315], [3.281, 1.601, 23.123], [9.858, 7.622, 14.739], [10.352, 6.424, 20.958], [6.783, 0.231, 24.595], [3.679, 7.922, 17.503], [10.279, 6.85, 23.126], [5.649, 6.558, 18.712], [3.176, 1.294, 20.961], [6.866, 8.106, 19.222], [5.03, 7.964, 22.836], [1.414, 3.507, 19.56], [10.273, 7.941, 19.403], [1.182, 9.192, 19.997], [5.031, 9.438, 24.225], [8.542, 5.436, 22.64], [3.28, 0.232, 24.596], [8.527, 7.962, 22.838], [5.077, 0.853, 20.416], [3.269, 6.483, 21.023], [9.534, 5.38, 16.663], [6.777, 8.29, 24.653], [5.03, 2.716, 22.833], [6.782, 5.48, 24.595], [5.031, 4.187, 24.224], [1.718, 5.295, 20.496], [7.189, 6.857, 15.166], [10.283, 5.481, 24.6], [3.281, 5.482, 24.598], [3.281, 8.292, 24.651], [8.542, 0.184, 22.64], [1.533, 5.434, 22.641], [10.283, 0.23, 24.598], [0.072, 4.194, 17.92], [8.478, 6.712, 18.996], [8.531, 2.713, 22.838], [4.903, 2.097, 18.881], [5.679, 9.747, 19.489], [2.287, 1.061, 18.347], [1.53, 7.963, 22.84], [9.275, 4.106, 19.451], [3.088, 2.867, 18.223], [3.279, 6.852, 23.125], [6.778, 6.851, 23.126], [1.531, 9.437, 24.226], [7.844, 1.42, 18.504], [10.171, 8.28, 17.502], [1.198, 6.24, 18.776], [5.035, 0.188, 22.64], [10.283, 3.04, 24.647], [8.531, 9.436, 24.225], [6.779, 3.042, 24.649], [1.534, 2.713, 22.836], [1.533, 4.186, 24.225], [8.594, 0.61, 20.289], [3.283, 3.041, 24.65], [6.872, 1.436, 21.028], [5.092, 5.626, 20.395], [6.78, 1.603, 23.124], [8.594, 9.127, 20.012], [10.259, 1.423, 21.015], [8.534, 4.186, 24.225], [2.905, 6.131, 17.436], [6.639, 4.368, 20.325], [8.362, 5.404, 20.567], [10.282, 1.6, 23.124], [5.032, 5.437, 22.639], [3.618, 4.721, 19.223], [2.102, 6.752, 15.816], [7.078, 4.079, 17.737], [7.525, 10.414, 12.252], [5.821, 0.551, 16.906], [9.779, 2.611, 17.04], [3.91, 2.691, 16.348], [0.077, 3.895, 11.284], [1.898, 4.202, 17.038], [4.639, 5.254, 16.409], [8.123, 1.877, 13.968], [1.681, 9.274, 16.307], [7.084, 8.465, 17.264], [2.722, 0.621, 13.978], [5.409, 7.506, 16.164], [0.874, 5.291, 14.438], [8.608, 0.487, 16.147], [8.113, 7.938, 12.93]]}, "structure_after_r2SCAN": {"cell_angstrom": [10.5, 10.5, 30.0], "elements": "O O O O O Si Si O Si Si Si Si O O O O O O Si O O O Si O Si Si O Si Si O O O O O O Si O O O O Si O O O O Si Si Si O O O Si Si Si O O O O O O O Si O O O Si O O Si Si O O Hf O O O Hf Hf O O O O Hf O O Hf O O Hf O Hf O O O Hf O O O O O Hf Hf O O O O O O O Hf O O O O O O O Hf Hf Hf Hf O O O O O Hf O O Hf Hf O O Hf Hf O O Hf Hf O Hf Hf O O O Ba O Ba O O Eu O O Ba Ba O O Eu Ba O Ba", "tags": "00011101110100101100001110110011101000110001010010101100001001111000111112211211212111211122221112222112222221121112112221112222221211211211122111111111111111111", "positions_angstrom": [[0.65, 7.372, 8.8], [7.923, 1.244, 9.029], [8.606, 9.774, 6.016], [4.96, 0.481, 12.808], [3.11, 9.844, 10.593], [8.272, 6.321, 9.948], [7.054, 9.508, 6.459], [9.4, 5.235, 9.989], [8.424, 2.743, 9.33], [4.579, 4.224, 15.499], [3.577, 5.791, 7.391], [3.88, 10.208, 13.751], [9.646, 9.429, 8.324], [1.666, 3.479, 5.464], [8.956, 7.788, 10.334], [0.365, 2.667, 7.562], [0.99, 2.954, 13.369], [1.654, 5.413, 11.268], [6.63, 6.561, 7.194], [2.725, 1.775, 7.086], [2.504, 6.864, 6.792], [7.392, 6.573, 8.639], [2.126, 1.939, 12.888], [1.486, 1.163, 11.59], [9.043, 1.724, 17.468], [6.426, 0.661, 8.766], [5.697, 0.609, 10.206], [7.325, 4.358, 11.678], [10.016, 9.482, 6.756], [9.395, 3.806, 5.692], [9.852, 2.487, 9.98], [7.209, 5.938, 11.192], [5.456, 8.85, 11.416], [0.58, 0.2, 6.573], [10.018, 1.088, 18.624], [1.262, 1.297, 7.576], [8.175, 3.65, 8.004], [7.003, 2.709, 5.765], [7.353, 3.349, 10.428], [4.189, 4.901, 11.186], [0.353, 3.848, 6.416], [1.536, 0.612, 9.004], [5.041, 6.431, 7.483], [4.482, 9.815, 15.178], [3.737, 4.37, 6.645], [3.826, 8.638, 11.391], [5.783, 1.675, 6.074], [3.136, 2.977, 6.08], [8.649, 4.214, 12.614], [4.432, 2.27, 5.347], [3.385, 8.844, 12.967], [7.929, 3.869, 6.418], [2.98, 5.738, 10.45], [1.644, 10.513, 10.467], [6.676, 9.743, 8.032], [6.801, 7.912, 6.289], [5.627, 1.62, 7.709], [6.175, 0.134, 5.633], [3.424, 7.28, 10.698], [0.434, 5.36, 7.032], [0.163, 8.031, 6.339], [10.196, 8.487, 9.52], [0.505, 9.353, 10.628], [6.039, 3.816, 12.549], [3.485, 2.686, 12.377], [0.928, 6.899, 7.245], [2.892, 5.455, 8.823], [7.207, 5.324, 6.307], [5.983, 10.418, 11.642], [4.41, 4.006, 12.507], [4.026, 4.624, 13.982], [6.068, 3.567, 15.481], [1.285, 1.188, 20.076], [1.422, 0.783, 22.552], [10.167, 8.888, 24.562], [6.635, 7.506, 20.939], [8.755, 7.756, 16.328], [3.17, 2.199, 23.036], [9.642, 8.04, 14.667], [10.244, 7.028, 20.897], [6.671, 0.83, 24.507], [3.435, 8.356, 17.578], [10.168, 7.448, 23.039], [5.586, 7.184, 18.607], [3.079, 1.886, 20.892], [6.818, 8.722, 19.179], [4.918, 8.562, 22.748], [1.323, 4.068, 19.532], [10.184, 8.508, 19.347], [1.088, 9.767, 19.912], [4.919, 10.036, 24.137], [8.43, 6.034, 22.553], [3.169, 0.83, 24.508], [8.416, 8.56, 22.751], [4.975, 1.421, 20.349], [3.159, 7.086, 20.948], [9.492, 5.923, 16.686], [6.665, 8.888, 24.565], [4.919, 3.314, 22.745], [6.67, 6.079, 24.508], [4.919, 4.785, 24.136], [1.634, 5.874, 20.438], [7.096, 7.086, 15.356], [10.172, 6.079, 24.512], [3.169, 6.08, 24.51], [3.17, 8.89, 24.563], [8.43, 0.782, 22.553], [1.421, 6.032, 22.553], [10.171, 0.828, 24.51], [-0.032, 4.715, 17.929], [8.389, 7.297, 18.93], [8.42, 3.311, 22.75], [4.805, 2.659, 18.818], [5.569, 10.313, 19.422], [2.178, 1.612, 18.328], [1.418, 8.561, 22.752], [9.167, 4.671, 19.444], [2.99, 3.396, 18.196], [3.168, 7.45, 23.038], [6.667, 7.45, 23.039], [1.42, 10.035, 24.138], [7.727, 1.967, 18.462], [10.109, 8.834, 17.451], [1.031, 6.738, 18.712], [4.924, 0.787, 22.552], [10.171, 3.638, 24.56], [8.42, 10.034, 24.138], [6.668, 3.64, 24.561], [1.422, 3.311, 22.748], [1.422, 4.784, 24.137], [8.487, 1.191, 20.248], [3.172, 3.639, 24.562], [6.757, 2.008, 20.958], [4.978, 6.258, 20.28], [6.668, 2.201, 23.037], [8.521, 9.714, 19.946], [10.144, 2.013, 20.958], [8.423, 4.784, 24.137], [2.676, 6.593, 17.333], [6.515, 5.013, 20.204], [8.25, 6.0, 20.49], [10.171, 2.198, 23.036], [4.92, 6.035, 22.551], [3.5, 5.295, 19.182], [1.939, 7.245, 15.71], [7.022, 4.682, 17.598], [7.432, 10.478, 12.287], [5.722, 1.1, 16.856], [9.625, 3.18, 17.01], [3.705, 3.095, 16.296], [0.071, 3.908, 11.334], [1.761, 4.673, 16.994], [4.444, 5.642, 16.381], [8.018, 2.01, 13.908], [1.675, 9.874, 16.427], [7.046, 9.048, 17.23], [2.601, 0.743, 13.942], [5.302, 7.94, 16.292], [0.738, 5.7, 14.394], [8.538, 0.975, 16.147], [7.859, 7.976, 12.941]]}, "run_times": ["melt and quench of 2 cells with the learned potential PET-MAD, 64 runs (161 atoms): 1,944 to 5,264 s each on 4 vCPUs (AMD EPYC, Intel Xeon).", "r²SCAN relaxation in VASP, 128 runs (161 atoms): 1,142 to 6,429 s each on 16 vCPUs (AMD EPYC, Intel Xeon).", "HSE06 single point in VASP, 4 runs (161 atoms): 1,401 to 2,580 s each on 16 vCPUs (AMD EPYC)."]}